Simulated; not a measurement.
{"what": "The least recoil energy that knocks WO₂ off a surface, as in sputtering and in the ion step of plasma atomic layer etching", "surface": "bare W(110), then modified (added O: 4 in the cell, or 4.7 per nm²)", "kick": "It's given to the group WO₂, led by its W, with ligands that it shared with its neighbours, along the outward normal. All its atoms get the same velocity, whereas a real collision usually hits one. Of a recoil of the W alone, only 85% would be the motion of the group as a whole, so its threshold could be quite different.", "series": "Other records change the material, its ending, the modifier, its coverage, the kicked atoms or the angle.", "method": "Born–Oppenheimer molecular dynamics in plane-wave PAW DFT, with r²SCAN in VASP, a cutoff of 400 eV and no dipole correction. It has a shifted 2×2 mesh, Gaussian smearing of 0.2 eV, whose free energy it follows, and the PAW files O and W.", "search": "The kicked atoms are given one common velocity, and the rest start still, at 0 K. Velocity Verlet moves them on VASP's forces, with no thermostat and a time step that keeps each move under about 0.1 Å. As bonds stretch, the electrons are solved again from spin-polarised starts, and a lower state is taken. A trial near the threshold then goes back to about where that state became the lower. The energy that it still gains is added to the outward motion of the kicked atoms and their ligands. A trial ends once the leading atom has turned back, or has come clear, with whatever it carries, by 2.5 Å more than the covalent radii's sum and at least 4 Å, or by 0.8 Å less once it's over the whole slab and pulled by under 0.2 eV/Å. One that does neither in 1.6 ps or 700 steps, or that nears the slab's next image, counts as not leaving. One that is clear counts as leaving if it has energy to spare. That is its kinetic energy along the normal, less the binding that remains and the numerical drift of the total energy, of which a hot molecule, or one with atoms that weren't kicked, is charged only its rise's share. The binding comes from the slab and the fragment calculated apart, each neutral and as it stands. Kicks are tried until one that takes it off and one that doesn't lie within 6%. That assumes that a stronger kick never does less, which can fail where the atom runs into others or can take them with it. Where that seemed likely, a weaker kick was tried too.", "limits": "This is one site and one direction, and counts only the first flight. What leaves is taken to be neutral, and the electrons stay in their lowest state that was found. Their total spin is free to change, which a real flight may be too quick for, and would then cost more. There are no vibrations, which would spread the threshold, and no spin–orbit coupling, which would lower it for a heavy open-shell atom. It isn't the ion energy at which sputtering begins, since an ion passes on only part of its energy, and that has to be turned outwards.", "check_against_measurements": "Three thresholds in r²SCAN were checked against electron-beam damage. A threshold's largest part is the energy to free an atom, which was checked by 24 elements' cohesive energies, without zero-point or spin–orbit terms. In r²SCAN those are a mean of 0.36 eV (6%) off, and the differences between elements 0.51 eV (25%), of which 94% have the right sign. The three thresholds meet the marks that were set beforehand, but those differences miss theirs, of 20%, so a comparison between elemental solids is rough. W's own cohesive energy is 8.06 eV, 9.4% under the measured one (Kittel, 2005). Its bonds to other elements weren't checked.", "slab": "W₆₀O₄, over 85 Å². The slab was cut from the bulk crystal, with 5 atomic layers. The lowest 2 are held at the bulk's places. The modified layer is the lowest, in r²SCAN+rVV10 in our DFT code, of those that learned potentials proposed after 7,914 trial structures. A plasma leaves a layer that is less ordered, and often thicker. Its lattice is r²SCAN+rVV10's, from our DFT code. Its free atoms were relaxed in r²SCAN in VASP, to a largest force of 0.03 eV/Å.", "threshold_in_r²SCAN": {"eV": 13.7, "between_eV": [13.31, 14.04], "found": "as the middle of those two kicks, to within 2.7%", "the_W_leaves_just_above_it_as": "W"}, "the_kicked_atoms": {"about": "In r²SCAN, before the kick. Bonds are judged by distance, up to 1.25 times the covalent radii's sum, but none is counted between a compound's cations, and only one for an H on a non-metal. Bader's charges scatter by about 0.1 e between like atoms.", "kicked_mass_Da": 215.8, "depth_of_the_W_under_the_highest_atom_Å": 1.15, "bonds_to_the_rest_Å": {"W–W": [2.68, 2.71, 2.72, 2.75, 2.79, 2.86, 3.12, 3.13, 3.14, 3.2], "O–W": [2.04, 2.04, 2.05, 2.05]}, "bonds_within_the_group_Å": {"W–O": [2.08, 2.11]}, "Bader_charges_e": {"the_kicked_W": 0.52, "the_whole_group": -1.58, "mean_of_the_atoms_that_hold_it": {"W": 0.21}}}, "frozen_removal_energy": {"about": "The energy to take the kicked atoms far away with every atom frozen, theirs and the slab's, as single points on the r²SCAN structure. The slab and the free atoms are each neutral, and each the lowest that a few starting spins led to. The other methods start from r²SCAN's electronic states, and only rVV10 has long-range dispersion. Nothing relaxes, so it's more than a desorption energy.", "eV": {"r²SCAN": 16.62, "r²SCAN+rVV10": 17.18, "PBEsol": 16.93, "RPBE": 14.01}, "the_methods": "agree that it costs energy", "spread_eV": 3.17, "spread_%_of_r²SCAN's": 19.1, "moments_in_r²SCAN_μB": {"free WO₂": 2, "the slab that is left": 0.0}}, "trials_in_r²SCAN": [{"kick_eV": 13.31, "outcome": "the W turned back", "kicked_atoms_that_the_W_left_behind": ["O"], "after_fs": 302, "steps_calculated": 103, "highest_rise_of_the_group's_centre_Å": 3.74, "gained_by_changes_of_spin_state_eV": 0.02, "drift_of_the_total_energy_%_of_the_kick": 0.3}, {"kick_eV": 14.04, "outcome": "W leaves", "kicked_atoms_that_the_W_left_behind": ["O", "O"], "after_fs": 309, "steps_calculated": 106, "highest_rise_of_the_group's_centre_Å": 4.82, "kinetic_energy_along_the_normal_eV": 0.32, "binding_that_remains_eV": 0.15, "spare_eV": 0.13, "gained_by_changes_of_spin_state_eV": 0.02, "drift_of_the_total_energy_%_of_the_kick": 0.3}, {"kick_eV": 14.29, "outcome": "W leaves", "kicked_atoms_that_the_W_left_behind": ["O", "O"], "after_fs": 248, "steps_calculated": 86, "highest_rise_of_the_group's_centre_Å": 4.29, "kinetic_energy_along_the_normal_eV": 0.74, "binding_that_remains_eV": 0.14, "spare_eV": 0.56, "gained_by_changes_of_spin_state_eV": 0.01, "drift_of_the_total_energy_%_of_the_kick": 0.3}, {"kick_eV": 15.34, "outcome": "W leaves", "kicked_atoms_that_the_W_left_behind": ["O", "O"], "after_fs": 227, "steps_calculated": 80, "highest_rise_of_the_group's_centre_Å": 5.16, "kinetic_energy_along_the_normal_eV": 2.12, "binding_that_remains_eV": 0.14, "spare_eV": 1.91, "gained_by_changes_of_spin_state_eV": 0.01, "drift_of_the_total_energy_%_of_the_kick": 0.4}, {"kick_eV": 23.57, "outcome": "W leaves", "kicked_atoms_that_the_W_left_behind": ["O", "O"], "after_fs": 145, "steps_calculated": 67, "highest_rise_of_the_group's_centre_Å": 5.34, "kinetic_energy_along_the_normal_eV": 8.81, "binding_that_remains_eV": 0.18, "spare_eV": 8.6, "gained_by_changes_of_spin_state_eV": 0.02, "drift_of_the_total_energy_%_of_the_kick": 0.1}], "the_slowest_flight_that_left": {"about": "In r²SCAN, after the kick of 14.04 eV. The rise, the kinetic energy and the pull are along the normal, for the centre of mass of the kicked atoms with any ligands that hung on them, less any that have broken away. Their moment is that within the PAW spheres, which hold only part of it.", "columns": ["fs", "rise_Å", "kinetic_energy_eV", "the_cell's_potential_energy_eV", "pull_back_eV_per_Å", "moment_μB"], "rows": [[15.47, 0.53, 11.23, 2.3, 7.92, 0.0], [34.3, 1.07, 7.72, 3.95, 4.2, 0.0], [54.7, 1.57, 6.13, 5.36, 1.39, 2.14], [75.7, 2.05, 5.59, 7.08, 3.49, 2.96], [99.7, 2.53, 3.21, 9.36, 5.98, 2.86], [137.82, 3.01, 1.38, 11.3, -2.03, 4.13], [197.74, 3.52, 0.72, 11.15, 0.56, 4.43], [239.72, 4.03, 0.19, 10.84, -1.52, 4.52], [308.58, 4.82, 0.32, 11.68, 0.12, 4.54]], "hardest_pull_eV_per_Å": 7.92, "at_a_rise_of_Å": 0.53, "as_W_comes_clear": {"angle_from_the_normal_deg": 51, "kinetic_energy_of_its_sideways_motion_eV": 0.49, "kinetic_energy_of_the_slab_eV": 1.59, "largest_move_of_an_atom_of_the_slab_Å": 0.88}}, "tests_of_the_method": {"The frozen removal energy in r²SCAN on a shifted 4×4 mesh": {"eV": 16.73, "difference_eV": 0.12, "difference_%": 0.7}}, "structure": {"about": "In Å, with atoms counted from 0.", "cell": [[10.485, 0.0, 0.0], [-3.813, 8.088, 0.0], [0.0, 0.0, 24.1]], "symbols": ["W", "W", "W", "W", "W", "W", "W", "W", "W", "W", "W", "W", "W", "W", "W", "W", "W", "W", "W", "W", "W", "W", "W", "W", "W", "W", "W", "W", "W", "W", "W", "W", "W", "W", "W", "W", "W", "W", "W", "W", "W", "W", "W", "W", "W", "W", "W", "W", "W", "W", "W", "W", "W", "W", "W", "W", "W", "W", "W", "W", "O", "O", "O", "O"], "positions": [[-0.477, 4.718, 2.0], [0.0, 7.414, 2.0], [1.43, 0.674, 2.0], [1.906, 3.37, 2.0], [2.383, 6.066, 2.0], [4.289, 2.022, 2.0], [4.766, 4.718, 2.0], [5.242, 7.414, 2.0], [6.672, 0.674, 2.0], [7.149, 3.37, 2.0], [-2.86, 6.066, 2.0], [-0.953, 2.022, 2.0], [0.953, 5.392, 4.235], [5.242, 0.0, 4.235], [2.86, 1.348, 4.235], [3.336, 4.044, 4.235], [3.813, 6.74, 4.235], [5.719, 2.696, 4.235], [6.196, 5.392, 4.235], [0.0, 0.0, 4.235], [8.102, 1.348, 4.235], [-1.906, 4.044, 4.235], [-1.43, 6.74, 4.235], [0.477, 2.696, 4.235], [2.387, 6.067, 6.475], [6.671, 0.681, 6.466], [4.288, 2.017, 6.478], [4.774, 4.706, 6.461], [5.242, 7.412, 6.47], [7.154, 3.369, 6.472], [-2.858, 6.078, 6.463], [1.434, 0.678, 6.473], [-0.949, 2.009, 6.459], [-0.478, 4.713, 6.471], [0.007, 7.403, 6.456], [1.905, 3.378, 6.467], [3.823, 6.724, 8.67], [8.113, 1.333, 8.727], [5.73, 2.672, 8.721], [6.196, 5.383, 8.715], [0.006, -0.011, 8.703], [-1.904, 4.019, 8.662], [-1.422, 6.729, 8.703], [2.868, 1.323, 8.678], [0.47, 2.689, 8.721], [0.947, 5.383, 8.71], [5.243, -0.014, 8.737], [3.35, 4.037, 8.71], [5.239, 7.408, 10.921], [-0.987, 2.088, 10.867], [7.168, 3.353, 10.92], [-2.77, 5.959, 10.781], [1.44, 0.651, 10.916], [-0.472, 4.709, 10.922], [-0.018, 7.459, 10.947], [4.262, 2.053, 10.929], [1.96, 3.259, 10.804], [2.429, 5.976, 10.896], [6.697, 0.5, 10.883], [4.763, 4.778, 10.862], [0.761, 5.857, 12.08], [5.485, 3.273, 12.064], [1.232, 8.659, 12.095], [-0.256, 0.524, 12.06]], "held_atoms": [0, 1, 2, 3, 4, 5, 6, 7, 8, 9, 10, 11, 12, 13, 14, 15, 16, 17, 18, 19, 20, 21, 22, 23], "kicked_atoms": [54, 62, 60], "direction_of_the_kick": [0, 0, 1], "moves_of_over_0.2_Å_by_the_end_of_the_trial_at_14.04_eV": {"W 48": [-0.12, -0.01, 0.2], "W 50": [-0.14, -0.02, 0.16], "W 52": [-0.23, 0.11, -0.04], "W 53": [-0.22, -0.13, 0.04], "W 54": [1.44, 0.14, 4.82], "W 56": [-0.1, 0.1, 0.16], "W 59": [-0.12, 0.02, 0.18], "O 60": [0.56, -0.67, -0.07], "O 61": [0.11, 0.27, 0.35], "O 62": [0.1, 0.36, -0.1]}}, "run_times": ["r²SCAN relaxation in VASP (64 atoms): 1,601 s on 32 vCPUs (AMD EPYC).", "single point in VASP (r²SCAN), 8 runs (61 to 64 atoms): 247 to 1,016 s each on 32 vCPUs (AMD EPYC, Intel Xeon).", "single points of a free atom or molecule in VASP, in several spin states (r²SCAN), 2 runs (1 to 3 atoms): 463 to 588 s each on 16 vCPUs (AMD EPYC, Intel Xeon).", "a leg of a r²SCAN trajectory in VASP, 13 runs (64 atoms): 2,488 to 9,086 s each on 32 vCPUs (AMD EPYC, Intel Xeon).", "single points in VASP (r²SCAN, r²SCAN+rVV10, PBEsol, RPBE), 2 runs (61 to 64 atoms): 398 to 664 s each on 32 vCPUs (AMD EPYC, Intel Xeon).", "single points of a free atom or molecule in VASP, in several spin states (r²SCAN, r²SCAN+rVV10, PBEsol, RPBE) (3 atoms): 386 s on 16 vCPUs (AMD EPYC).", "r²SCAN single point in VASP, with Bader's charges by critic2 (64 atoms): 307 s on 32 vCPUs (AMD EPYC)."]}